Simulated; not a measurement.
{"formula": "CaFe3O(PO4)3", "space_group": "P2_1/m", "property": "surface energy and band edges", "of": {"face": "(1 0 0)", "termination": "O, with 2 O at 0.95 Å beneath it as cut"}, "method": {"name": "r²SCAN+U (U = 2.5 eV on Fe) on a slab", "program": "dft"}, "notes": ["The cut isn't flat, but goes round some atoms.", "The cut breaks 9.3 Ca–O (2.39 to 2.46 Å) and 6.2 Fe–O (2.15 to 2.20 Å) bonds per nm², for the two new faces together.", "With a U, the d or f electrons at a face may have several states, and no other was sought.", "The slab is bare and stoichiometric. A learned potential (PET-OMat) chose its cut and starting positions, from which r²SCAN+U relaxed it.", "The remaining notes are on the crystal's structure and ground state.", "In our tests on oxides, the gap in r²SCAN with a U missed measured ones by 0.5 eV on average, and was about as often too wide as too narrow.", "r²SCAN+U can choose the wrong magnetic order, or give one to a crystal that really has none."], "caution": "Some of these results are doubtful; see the notes after them.", "structure": {"cell": {"a": 7.563, "b": 6.343, "c": 10.166, "beta": 99.98}, "sites": [["Ca", "2e", 0.3407, 0.25, 0.8043], ["Fe", "2a", 0, 0, 0], ["Fe", "2e", 0.3504, 0.25, 0.2016], ["Fe", "2e", 0.7862, 0.25, 0.436], ["P", "2e", 0.217, 0.25, 0.4895], ["P", "2e", 0.6824, 0.25, 0.1124], ["P", "2e", 0.7359, 0.25, 0.7613], ["O", "2e", 0.0257, 0.25, 0.4085], ["O", "2e", 0.1236, 0.25, 0.093], ["O", "2e", 0.3502, 0.25, 0.3938], ["O", "2e", 0.4928, 0.25, 0.0306], ["O", "2e", 0.6387, 0.25, 0.2562], ["O", "2e", 0.7874, 0.25, 0.6238], ["O", "2e", 0.9132, 0.25, 0.8669], ["O", "4f", 0.211, 0.549, 0.9055], ["O", "4f", 0.2479, 0.0606, 0.5865], ["O", "4f", 0.3797, 0.5616, 0.213]], "relaxed_in": "r²SCAN+U (U = 2.5 eV on Fe)", "starting_structure": "a measured one from the Crystallography Open Database", "slab": {"atoms": 80, "thickness_A": 14.9, "surface_cell": {"a": 6.34, "b": 10.17, "gamma": 90.0}}}, "values": {"surface_energy_J_per_m2": null, "ionisation_energy_eV": null, "electron_affinity_eV": null}, "ground_state": {"method": "r²SCAN+U", "program": "dft", "energy_above_hull_meV_per_atom": 0, "magnetic_order": "ferrimagnetic", "kind_of_order_is_decided_in_this_method": false}, "notes_on_the_results": {"notes": ["More than 3.5 Å below the face, neighbouring atoms move 0.5 Å against each other as the slab relaxes, so it may no longer be a piece of this crystal. So its figures are unreliable, and none is given as a value.", "The remaining notes are on the crystal's structure and ground state.", "The magnetic order is undecided, since the lowest states are too close to rank with confidence."], "on_the_method": {"known_error": "None applies, since it gives no value."}}, "run_times": {"this_property": ["The learned potential PET-OMat, first guess at the structure, which DFT may not use (40 atoms): 11 s on 4 vCPUs (Intel Xeon).", "The learned potential PET-OMat, screening and relaxations of candidate slabs, 5 runs: from 1.9 min (at most 96 atoms, 1 face) to 11 min (at most 200 atoms, 6 faces) on 16 vCPUs, summing to 30 min.", "r²SCAN+U relaxation in a fixed cell, 3 runs (spin-polarised, cell with vacuum): from 74 s (80 atoms, 6 k-points, 8 steps) to 3.9 min (120 atoms, 9 k-points, 7 steps) on 16 vCPUs (AMD EPYC), summing to 7.0 min.", "r²SCAN+U single point, 15 runs (spin-polarised): from 18 s (40 atoms, 24 k-points) to 78 min (120 atoms, 48 k-points, cell with vacuum) on 16 vCPUs (AMD EPYC), summing to 2.1 h.", "r²SCAN+U single point with band energies, 2 runs (spin-polarised): 13 s (40 atoms, 18 k-points, bands at 1 k-point) and 5.3 min (120 atoms, 12 k-points, bands at 16 k-points, cell with vacuum) on 16 vCPUs (AMD EPYC).", "HSE06 single point with band energies (40 atoms, 18 k-points, bands at 4 k-points, spin-polarised): 1.9 min on 16 vCPUs (AMD EPYC).", "HSE06 single point (80 atoms, 4 k-points, spin-polarised, cell with vacuum): 2.7 min on 16 vCPUs (AMD EPYC).", "Together these used 46 vCPU-hours.", "These runs were for 4 cuts of its faces together."]}}